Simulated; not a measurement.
{"formula": "Li2FeBr4", "space_group": "Cmmm", "property": "effective masses", "method": {"name": "r²SCAN+U without spin–orbit coupling or phonons, as the bare bands' conductivity masses, averaged over each edge's carriers at 300 K", "program": "The DFT code and BoltzTraP2 26.3.1"}, "notes": ["A carrier's mass is the harmonic mean over directions.", "The distance to the next band is the least at one k-point, among the states within 0.1 eV of the edge.", "The moments are held in their order, which a real crystal may have lost at 300 K. Another order, even of nearly the same energy, can halve or double a heavy mass.", "Values are capped at 50 mₑ. A heavier mass is only rough, and the interpolation's noise can make it far too light.", "These masses can depend strongly on the U, and with the same U two codes differed by a quarter in one of our tests. Real carriers in such a crystal may hop as small polarons, which are left out.", "The remaining notes are on the crystal's structure and ground state.", "In our tests on five chlorides and bromides, the gap in r²SCAN with a U was up to 1.5 eV too narrow.", "r²SCAN+U can choose the wrong magnetic order, or give one to a crystal that really has none."], "caution": "Some of these results are doubtful; see the notes after them.", "values": {"electron_mass_mₑ": 15, "electron_masses_by_direction_mₑ": {"along c": 7.2, "along a": 18, "along b": "over 50"}, "electron_density_of_states_mass_mₑ": 10, "effective_density_of_conduction_states_at_300_K_per_cm3": 8.5e+20, "distance_to_the_next_conduction_band_of_its_spin_eV": 0.0, "hole_mass_mₑ": 8.9, "hole_masses_by_direction_mₑ": {"along c": 3.4, "along a": 25, "along b": "over 50"}, "hole_density_of_states_mass_mₑ": 12, "effective_density_of_valence_states_at_300_K_per_cm3": 1.1e+21, "distance_to_the_next_valence_band_of_its_spin_eV": 0.04}, "structure": {"cell": {"a": 7.832, "b": 10.814, "c": 3.877}, "sites": [["Li", "4e", 0.25, 0.25, 0], ["Fe", "2c", 0.5, 0, 0.5], ["Br", "4g", 0.2649, 0, 0], ["Br", "4j", 0, 0.2579, 0.5]], "relaxed_in": "r²SCAN+U (U = 2.5 eV on Fe)", "starting_structure": "a calculated one from the Materials Project"}, "ground_state": {"method": "r²SCAN+U", "program": "dft", "energy_above_hull_meV_per_atom": 2, "magnetic_order": "antiferromagnetic"}, "notes_on_the_results": {"notes": ["Electrons: 7.22 mₑ along c, 17.5 along a and 100 along b, with a harmonic mean of 14.6. Their density-of-states mass, with all bands and valleys, is 10.5 mₑ. At the edge's own wavevector, the next band of its spin lies 0.16 eV higher. Among the states within 0.1 eV of the edge, that vertical distance falls to zero.", "Holes: 3.42 mₑ along c, 24.8 along a and 170 along b, with a harmonic mean of 8.87. Their density-of-states mass, with all bands and valleys, is 12.4 mₑ. At the edge's own wavevector, the next band of its spin lies 0.36 eV lower. Among the states within 0.1 eV of the edge, that vertical distance falls to about 0.04 eV.", "The magnetic cell is twice as large as the crystal's primitive cell. That folds the bands, so the next band can be the same one, brought from another wavevector."], "on_the_method": {"known_error": "We have no test on magnets or on bands as narrow as its electrons' and holes', whose masses depend strongly on the functional and the U, and whose real carriers often hop as small polarons."}}, "run_times": {"this_property": ["r²SCAN+U single point with band energies, 7 runs (14 atoms, 120 k-points, spin-polarised): from 8 s (bands at 1 k-point) to 40 s (bands at 320 k-points) on 16 vCPUs (AMD EPYC), summing to 2.5 min.", "BoltzTraP2, band interpolation and Boltzmann transport (14 atoms, 12 bands, 574 irreducible k-points): 19 s on 4 vCPUs (AMD EPYC).", "Together these used 41 vCPU-minutes."]}}